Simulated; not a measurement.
{"series": "Core levels of GaN(10-10)", "what_changes": "how the surface is ended", "about": "These values are gathered from the members' own records, and the series may have further members that aren't given here. A pair of members is compared in the methods that have both. The methods disagree on it if two put it in opposite orders, each by more than any stated margin, and it's otherwise too close to tell if one is within that margin. Signs are counted likewise. A percentage is null where the mean size is within the margin. Agreement between methods doesn't show that they're right.", "quantities": [{"quantity": "shift from the substrate's own line, of a top atom of the substrate's anion, in eV", "methods_and_checks": ["Plane-wave PAW DFT in VASP 6.6.1, as the difference of total energies with and without a core hole, corrected on a surface for the hole's periodic images. Each functional takes the same structure, which r²SCAN+rVV10 in our DFT code relaxed, mostly from a learned potential's proposal. Each element's binding energies are tied to one measured line, so the functionals' agreement on their size shows little, and it's their changes between members that test them. The runs have a frozen core, and on our test molecules r²SCAN's 2p shifts of Al, Si, P and S were on average 6 to 7% larger than all-electron PySCF's, by up to 0.6 eV, and some metals' were off by as large a share or more. A small shift whose initial- and final-state parts nearly cancel can be off by a larger one. A member with unlike atoms of an element gives the sort that its note names. Unless the quantity names an element, that atom can be of another element from one member to the next, as the one that binds comes first. Outside metals each face has its own zero, its vacuum level, so a change of binding energy between faces includes that of their potentials, and spectra wouldn't show it as it stands. Members can differ in their site and coverage, and their own records have the known errors."], "members": [{"member": "bare GaN(10-10)", "note": "1s of N bonded to 3 Ga; its sort is unchecked against measurements", "r²SCAN": -0.81, "HSE06": -0.83, "PBEsol": -0.79}, {"member": "GaN(10-10), with one F on each top Ga and one H on each top N", "note": "1s of N bonded to H and 3 Ga; its sort is unchecked against measurements", "r²SCAN": 1.02, "HSE06": 0.99, "PBEsol": 0.93}, {"member": "GaN(10-10), with one NH₂ on each top Ga and one H on each top N", "note": "1s of N bonded to 2 H and Ga; its sort is unchecked against measurements", "r²SCAN": 0.88, "HSE06": 0.83, "PBEsol": 0.75}, {"member": "GaN(10-10), with one OH on each top Ga and one H on each top N", "note": "1s of N bonded to H and 3 Ga; its sort is unchecked against measurements", "r²SCAN": 0.91, "HSE06": 0.88, "PBEsol": 0.81}], "agreement": {"margin": 0.1, "all methods": {"on_each_member's_sign": {"agree": 4, "disagree": 0}, "on_each_pair's_order": {"agree": 5, "disagree": 0, "too_close_to_tell": 1}}, "HSE06 against r²SCAN": {"on_each_member's_sign": {"agree": 4, "disagree": 0}, "on_each_pair's_order": {"agree": 5, "disagree": 0, "too_close_to_tell": 1}, "mean_difference": -0.0325, "mean_absolute_difference_as_percent_of_the_mean_size": 3.6, "mean_absolute_difference_in_changes_between_members_as_percent_of_their_mean_size": 1.6}, "PBEsol against r²SCAN": {"on_each_member's_sign": {"agree": 4, "disagree": 0}, "on_each_pair's_order": {"agree": 5, "disagree": 0, "too_close_to_tell": 1}, "mean_difference": -0.075, "mean_absolute_difference_as_percent_of_the_mean_size": 9.4, "mean_absolute_difference_in_changes_between_members_as_percent_of_their_mean_size": 8.3}}}, {"quantity": "shift from the substrate's own line, of a top atom of the substrate's cation, metal or semiconductor, in eV", "methods_and_checks": ["Plane-wave PAW DFT in VASP 6.6.1, as the difference of total energies with and without a core hole, corrected on a surface for the hole's periodic images. Each functional takes the same structure, which r²SCAN+rVV10 in our DFT code relaxed, mostly from a learned potential's proposal. Each element's binding energies are tied to one measured line, so the functionals' agreement on their size shows little, and it's their changes between members that test them. The runs have a frozen core, and on our test molecules r²SCAN's 2p shifts of Al, Si, P and S were on average 6 to 7% larger than all-electron PySCF's, by up to 0.6 eV, and some metals' were off by as large a share or more. A small shift whose initial- and final-state parts nearly cancel can be off by a larger one. A member with unlike atoms of an element gives the sort that its note names. Unless the quantity names an element, that atom can be of another element from one member to the next, as the one that binds comes first. Outside metals each face has its own zero, its vacuum level, so a change of binding energy between faces includes that of their potentials, and spectra wouldn't show it as it stands. Members can differ in their site and coverage, and their own records have the known errors."], "members": [{"member": "bare GaN(10-10)", "note": "2p3/2 of Ga bonded to 3 N; its sort is unchecked against measurements", "r²SCAN": 0.65, "HSE06": 0.76, "PBEsol": 0.62}, {"member": "GaN(10-10), with one F on each top Ga and one H on each top N", "note": "2p3/2 of Ga bonded to F and 3 N; its sort is unchecked against measurements", "r²SCAN": 0.23, "HSE06": 0.26, "PBEsol": 0.23}, {"member": "GaN(10-10), with one NH₂ on each top Ga and one H on each top N", "note": "2p3/2 of Ga bonded to 4 N; only the highest 6 of the 12 such atoms; its sort is unchecked against measurements", "r²SCAN": 0.09, "HSE06": 0.09, "PBEsol": 0.11}, {"member": "GaN(10-10), with one OH on each top Ga and one H on each top N", "note": "2p3/2 of Ga bonded to O and 3 N; its sort is unchecked against measurements", "r²SCAN": 0.11, "HSE06": 0.13, "PBEsol": 0.12}], "agreement": {"margin": 0.1, "all methods": {"on_each_member's_sign": {"agree": 3, "disagree": 0, "too_close_to_tell": 1}, "on_each_pair's_order": {"agree": 5, "disagree": 0, "too_close_to_tell": 1}}, "HSE06 against r²SCAN": {"on_each_member's_sign": {"agree": 3, "disagree": 0, "too_close_to_tell": 1}, "on_each_pair's_order": {"agree": 5, "disagree": 0, "too_close_to_tell": 1}, "mean_difference": 0.04, "mean_absolute_difference_as_percent_of_the_mean_size": 14.8, "mean_absolute_difference_in_changes_between_members_as_percent_of_their_mean_size": 18.9}, "PBEsol against r²SCAN": {"on_each_member's_sign": {"agree": 3, "disagree": 0, "too_close_to_tell": 1}, "on_each_pair's_order": {"agree": 5, "disagree": 0, "too_close_to_tell": 1}, "mean_difference": 0.0, "mean_absolute_difference_as_percent_of_the_mean_size": 5.6, "mean_absolute_difference_in_changes_between_members_as_percent_of_their_mean_size": 8.9}}}]}